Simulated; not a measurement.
{"formula": "SrPd4Al6", "space_group": "P-6m2", "property": "plasma frequency and Fermi velocity", "method": {"name": "r²SCAN", "program": "The DFT code and BoltzTraP2 26.3.1", "known_error": "In our tests on 28 metals, its plasma frequencies missed the measured ones by 13% in the median and were mostly too high, most of all in the magnets Fe and FeSn, at 1.7 and 2.6 times the measured."}, "notes": ["BoltzTraP2 interpolated the bands from 252 irreducible k-points. The sums over the Fermi surface are at 300 K, without spin–orbit coupling. The plasma frequency is Drude's, unscreened. All electrons are taken to have one mean free path λ, which isn't calculated. Correlations that make electrons heavier are left out."], "values": {"plasma_frequency_eV": 5.11, "rms_fermi_velocity_1e5_m_per_s": 7.75, "resistivity_times_mean_free_path_1e-16_ohm_m2": 15.4, "lowest_plasma_frequency_eV": 3.84, "highest_plasma_frequency_eV": 7.0, "resistivity_times_mean_free_path_along_best_axis_1e-16_ohm_m2": 9.12, "resistivity_times_mean_free_path_along_worst_axis_1e-16_ohm_m2": 23.6}, "structure": {"cell": {"a": 7.282, "c": 4.115}, "sites": [["Sr", "1a", 0, 0, 0], ["Pd", "1c", "1/3", "2/3", 0], ["Pd", "3k", 0.7958, 0.2042, 0.5], ["Al", "3j", 0.5344, 0.4656, 0], ["Al", "3k", 0.2043, 0.7957, 0.5]], "relaxed_in": "r²SCAN", "starting_structure": "a calculated one from the Alexandria database"}, "ground_state": {"method": "r²SCAN", "program": "dft", "energy_above_hull_meV_per_atom": 34, "magnetic_order": "none"}, "notes_on_the_results": {"notes": ["The plasma frequency is 3.84 eV in the ab plane and 7.00 along c, with a root mean square of 5.11. On their own k-mesh, these sums have 0.29 states per eV and atom at the Fermi level.", "The resistivity times λ is 23.6 × 10⁻¹⁶ Ω m² in the ab plane and 9.12 along c, with a harmonic mean of 15.4."]}, "run_times": {"this_property": ["r²SCAN single point with band energies (11 atoms, 360 k-points, bands at 48 k-points): 25 s on 4 vCPUs (AMD EPYC).", "r²SCAN single point with band energies, 4 runs (11 atoms, 360 k-points): from 11 s (bands at 108 k-points) to 18 s (bands at 320 k-points) on 16 vCPUs (AMD EPYC), summing to 59 s.", "BoltzTraP2, band interpolation and Boltzmann transport, 3 runs (11 atoms): from 8 s (6 bands, 48 irreducible k-points) to 11 s (7 bands, 252 irreducible k-points) on 4 vCPUs (AMD EPYC), summing to 27 s.", "Together these used 19 vCPU-minutes."]}}